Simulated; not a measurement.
{"material": "rutile TiO₂ with 1 Hf for Ti in 16 formula units, stress-free", "wanted": "its permittivity, soft modes and gap, as a capacitor's dielectric", "series": ["rutile TiO₂ with 1 M for Ti in 16 formula units, stress-free: M changes", "rutile TiO₂ with n times 1 Hf for Ti, in the lowest arrangement found, stress-free: the share changes", "rutile TiO₂ with n times 1 Hf for Ti, with its cations in a quasi-random order, stress-free: the share changes"], "method": "Plane-wave PAW DFT in VASP 6.6.1 (a patched build, r10), at 0 K and without spin, in a neutral periodic cell, Ti₁₅HfO₃₂. It has a cutoff of 600 eV, mostly the GW potentials, a correction for Pulay stress, and 8 k-points, moved a quarter of a step off Γ. The learned potential PET-MAD searched for distortions from 34 shaken starts, and PBEsol relaxed its lowest minimum. Each functional relaxed the atoms and the lattice itself, and went on downhill wherever a vibration at Γ was unstable, alone or with a strain, whose stiffness was taken from the learned potential. So only distortions with this cell's period were tried. Force constants are by central differences: along all 141 directions in PBEsol, and along the soft and polar ones (24 in r²SCAN+rVV10 and 25 in the LDA) in the others, with PBEsol's between the rest. Optical permittivities and Born charges are by perturbation theory, which VASP doesn't have for meta-GGAs. So each permittivity that is labelled r²SCAN+rVV10 has that functional's structure and forces, but PBEsol's optical part and Born charges on that structure. For fields of 1 MV/cm, the atoms are relaxed at fixed strain under the field's forces on their zero-field Born charges, with the symmetry that the field leaves. Gaps are on a finer mesh through Γ. A hybrid's is for the r²SCAN+rVV10 structure, as PBEsol's gap there plus the hybrid's change from it on a coarse mesh. The dielectric-dependent hybrid is PBE0 with its share of exact exchange set to 1 over PBEsol's mean optical permittivity there.", "definitions": "Permittivities are relative and at fixed strain, for one domain with classical ions at 0 K, and have no part from moving walls, hopping defects or carriers. a, b and c are the conventional axes of the ideal rutile structure, as this cell deforms them. Where it shears them, values along a, b and c are along the three perpendicular directions that lie nearest to them. A mean is a third of the trace. A numerical range is for every force constant being 0.1 eV/Å² stiffer or softer, and a permittivity is given as over a value where a direction that carries a dipole is too flat to resolve. The permittivity between two fields is the change in electric displacement over the change in field, each applied to the relaxed cell. An axis's soft mode is the lowest transverse vibration that gives at least a tenth of the ions' permittivity along it, or else the one that gives most. Where several give about a tenth, a slight change in the forces can change which that is. A negative frequency is an imaginary one. A polar distortion is one that allows a polarisation which the ions on their ideal sites wouldn't, and may be only a dopant's off-centring. Shifts are from the nearest ideal sites, less the anions' mean shift. Their polarisation has no part from the electrons, and includes that of the atoms that move around a dopant or vacancy, which isn't ferroelectricity. Space groups hold within 0.012 Å, and coordinations are Hoppe's effective ones. A cell's framework is the bonds of the cations on Ti's sites, up to 1.3 times each one's mean length. The cell counts as its phase while it keeps most of the ideal framework's bonds, gains few others, and keeps roughly its shape, so it may be tilted, distorted, or rebuilt around a dopant.", "known_errors": ["Against measurements, where the first method is judged by marks that were set beforehand. In these checks alone, a cell with any polar distortion counts as having a 1/ε of 0, since none of the measured crystals is ferroelectric.", "1/ε of rutile, anatase, SnO₂ and GeO₂ at room temperature, in r²SCAN+rVV10, PBEsol and the LDA: 7 values are off by a mean 27%, 31% and 21%, or with signs −23%, −31% and −19% (mark 20%). That misses.", "1/ε of rutile, titanates and BaZrO₃ under 50 K, in r²SCAN+rVV10, PBEsol and the LDA: 6 values are off by a mean 32%, 49% and 31%, or with signs −27%, −49% and −2.7% (mark 20%). That misses.", "1/ε between undoped oxides or their axes, in r²SCAN+rVV10, PBEsol and the LDA: 20 changes are off by 23%, 24% and 26% of their mean size (mark 50%); the sign is right in 20, 20 and 20 of 20 (mark 80%). That passes. Scored again afterwards, with each polar cell's own permittivity: 20 changes are off by 24%, 26% and 26% of their mean size; the sign is right in 20, 19 and 20 of 20.", "1/ε with doping or alloying, in rutile, perovskites and MgO, where Al in rutile has only a sign, in r²SCAN+rVV10, PBEsol and the LDA: 7 changes are off by 132%, 122% and 136% of their mean size (mark 50%); the sign is right in 8, 5 and 7 of 10 (mark 80%). That misses. Scored again afterwards, with each polar cell's own permittivity: 7 changes are off by 62%, 72% and 63% of their mean size; the sign is right in 8, 6 and 7 of 10.", "SrTiO₃'s permittivity between ±1 MV/cm at room temperature, from a fit that is probably extrapolated, and which of two directions in rutile a field lowers more, in r²SCAN+rVV10, PBEsol and the LDA: 1 value is off by 39%, 54% and 17%, or with signs 39%, 54% and 17% (mark 30%); the sign is right in 1, 1 and 1 of 1 (mark 100%). That misses.", "Undoped oxides' soft modes at room temperature, in r²SCAN+rVV10, PBEsol and the LDA: 11 values are off by a mean 17%, 27% and 15%, or with signs −14%, −27% and −9% (mark 15%). That misses.", "Undoped oxides' lattice constants at room temperature, in r²SCAN+rVV10, PBEsol and the LDA: 12 values are off by a mean 0.2%, 0.3% and 1.2%, or with signs −0.2%, −0.3% and −1.2% (mark 0.5%). That passes.", "Undoped oxides' optical permittivity, which for the first method is PBEsol's on its structure, in r²SCAN+rVV10, PBEsol and the LDA: 7 values are off by a mean 15%, 16% and 15%, or with signs 15%, 16% and 15% (mark 10%). That misses.", "Undoped oxides' gaps, mostly optical ones, in HSE06, the dielectric-dependent hybrid, r²SCAN+rVV10, PBEsol and the LDA: 18 values are off by a mean 8%, 6%, 29%, 42% and 40%, or with signs −2.6%, 3.0%, −29%, −42% and −40% (mark 10%); 11 changes are off by 38%, 20%, 38%, 48% and 43% of their mean size (mark 50%); the sign is right in 10, 11, 10, 9 and 10 of 11 (mark 80%). That passes.", "Undoped rutile TiO₂ is much too soft here. Its permittivity in r²SCAN+rVV10 is about 270 along a and 440 along c, against a measured 90 and 167 at room temperature, and 115 and 251 at 4 K (Samara and Peercy). So it probably turns polar too readily with strain or dopants. In PBEsol even the stress-free crystal distorts, by its vibration at (½, ½, ¼), which the real one doesn't.", "A ferroelectric cell's permittivity is that of one frozen domain. So a dopant or strain that makes it more polar can lower it here, and yet raise it at room temperature, by bringing the Curie point nearer. No such permittivity has a check against measurements.", "A finer k-mesh moved a soft mode's force constant by up to 0.1 eV/Å² in rutile, anatase and SrTiO₃, which is about 3% of a permittivity of 100, and 30% of one of 1,000. Equivalent axes can differ by as much. Four cases were repeated whole on finer meshes, which moved their gaps by under 1%.", "In the first 63 repeats in Quantum ESPRESSO, with other potentials, PBEsol's 1/ε differed by a median 3%. Soft crystals differed more: KTaO₃'s permittivity was about 330 here and 2,500 there, and BaO's 109 and 75.", "A doped cell is one arrangement, and not an average over them. So the arrangement, and the cell's shape, can decide the sign of a change, and of a trend with the share.", "The learned potential slightly favours polar forms. Of the first 135 cells that were searched again from another seed, two ended lower, by 1 and 4 meV per formula unit. "], "doubts": ["Some of these results are doubtful; see the notes after them."], "principal_static_permittivities": {"LDA": [250, 282, 520]}, "its_share_of_the_ions'_permittivity": {"LDA": [0.16, 0.16, 0.52]}, "gap_eV": {"LDA": 1.87, "HSE06": 3.42, "dielectric-dependent hybrid": 3.06}, "dielectric-dependent_hybrid's_share_of_exact_exchange": 0.131, "space_group": {"r²SCAN+rVV10": "Fmmm", "PBEsol": "Fmm2, with a polar distortion", "LDA": "Fmmm"}, "a_b_c_A": {"LDA": [4.566, 4.566, 2.938]}, "angles_deg": {"LDA": [90.0, 90.0, 90.1]}, "volume_per_formula_unit_A3": {"LDA": 30.63}, "polarisation_of_the_ions'_shifts_by_formal_charges_uC_per_cm2": {"LDA": 0.0}, "changes": {"from": "rutile TiO₂, stress-free", "the gap, in eV": {"LDA": 0.03, "HSE06": 0.02, "dielectric-dependent hybrid": 0.06, "methods_agree_on_the_sign": "too close to tell"}}, "notes_on_the_results": {"doubts": ["In r²SCAN+rVV10 and PBEsol a vibration that carries a dipole is so soft that the static permittivity along b (the most polarisable axis in PBEsol) is uncertain by more than 20%.", "The functionals differ more than twofold on the static permittivity along b (the most polarisable axis in PBEsol).", "The cell has a polar distortion in PBEsol but not in r²SCAN+rVV10 and the LDA, so their static permittivities lie on opposite sides of a polar instability.", "In PBEsol the cell is polar, so its permittivity may be a frozen ferroelectric's, and far from that at room temperature."]}, "run_times": ["a search with the learned potential PET-MAD, 4 runs (48 atoms): 101 to 218 s each on 16 vCPUs (AMD EPYC, Intel Xeon).", "PBEsol relaxation in VASP, 8 runs (48 atoms): 95 to 1,032 s each on 32 vCPUs (AMD EPYC, Intel Xeon).", "PBEsol forces on displaced atoms in VASP, 10 runs (48 atoms): 1,097 to 2,429 s each on 32 vCPUs (AMD EPYC, Intel Xeon).", "r²SCAN+rVV10 relaxation in VASP, 5 runs (48 atoms): 426 to 1,877 s each on 32 vCPUs (AMD EPYC, Intel Xeon).", "PBEsol permittivity and Born charges by perturbation theory in VASP, 3 runs (48 atoms): 2,123 to 3,664 s each on 32 vCPUs (AMD EPYC, Intel Xeon).", "r²SCAN+rVV10 forces on displaced atoms in VASP, 10 runs (48 atoms): 692 to 1,732 s each on 32 vCPUs (AMD EPYC, Intel Xeon).", "r²SCAN+rVV10 relaxation under constant forces in VASP, 3 runs (48 atoms): 1,667 to 2,516 s each on 32 vCPUs (AMD EPYC).", "r²SCAN+rVV10 levels on a fine mesh in VASP (48 atoms): 1,953 s on 32 vCPUs (AMD EPYC).", "PBEsol relaxation under constant forces in VASP, 2 runs (48 atoms): 957 to 1,274 s each on 32 vCPUs (AMD EPYC, Intel Xeon).", "PBEsol levels on a fine mesh in VASP, 5 runs (48 atoms): 511 to 1,054 s each on 32 vCPUs (AMD EPYC, Intel Xeon).", "LDA relaxation in VASP, 4 runs (48 atoms): 151 to 1,388 s each on 32 vCPUs (AMD EPYC, Intel Xeon).", "LDA forces on displaced atoms in VASP, 5 runs (48 atoms): 283 to 1,266 s each on 32 vCPUs (AMD EPYC, Intel Xeon).", "LDA permittivity and Born charges by perturbation theory in VASP (48 atoms): 3,210 s on 32 vCPUs (AMD EPYC).", "LDA relaxation under constant forces in VASP (48 atoms): 1,175 s on 32 vCPUs (AMD EPYC).", "LDA levels on a fine mesh in VASP (48 atoms): 1,008 s on 32 vCPUs (AMD EPYC).", "HSE06 single point in VASP, 4 runs (48 atoms): 2,025 to 2,847 s each on 32 vCPUs (AMD EPYC).", "dielectric-dependent hybrid single point in VASP (48 atoms): 2,983 s on 32 vCPUs (AMD EPYC)."]}